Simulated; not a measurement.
{"formula": "Cu2HfSeS2", "space_group": "C2/m", "property": "refractive index and optical absorption", "method": {"name": "r²SCAN by independent particles, moved to HSE06's gap, without excitons, local fields, phonons or spin–orbit coupling", "program": "dft", "known_error": "In our tests on 54 crystals with direct gaps over 1.2 eV, it missed the refractive index measured below the gap by 3% on average, while Abbe numbers were about a quarter too high, and absorption near the edge was often only half the measured."}, "notes": ["The onsets share the error of HSE06's gap. In our tests on nine compounds of Cu with an early transition metal, HSE06 was usually too wide, by 0.3 eV on average, and in two such oxides of Ag it was within 0.25.", "Coordinates of k are in the reciprocal axes of the conventional cell.", "The remaining notes are on the crystal's structure and ground state.", "r²SCAN puts Cu's and Ag's filled d levels too high, so such a compound's gap is typically 0.6 to 1.1 eV too narrow, and can close."], "caution": "Some of these results are doubtful; see the notes after them.", "values": {"refractive_index_at_long_wavelengths": 2.94, "electronic_permittivity": 8.64, "refractive_index_at_589_nm": 3.44, "refractive_index_at_589_nm_by_polarisation": {"along b": 3.3, "at 32° from a": 3.39, "at 37° from c": 3.63}, "birefringence_at_long_wavelengths": 0.068, "birefringence_at_589_nm": 0.329, "abbe_number": null, "onset_of_direct_absorption_at_1_per_μm_eV": 1.78, "onset_above_band_gap_eV": 0.65, "onset_of_direct_absorption_at_10_per_μm_eV": 2.49, "direct_absorption_at_589_nm_per_μm": 4.5, "efficiency_of_an_ideal_solar_cell_0.5_μm_thick_by_direct_absorption_percent": 17.4}, "structure": {"cell": {"a": 18.426, "b": 3.763, "c": 6.621, "beta": 94.85}, "sites": [["Cu", "4i", 0.0403, 0, 0.1673], ["Cu", "4i", 0.2936, 0, 0.5368], ["Hf", "4i", 0.3493, 0, 0.951], ["Se", "4i", 0.4201, 0, 0.6309], ["S", "4i", 0.0885, 0, 0.8545], ["S", "4i", 0.2437, 0, 0.215]], "relaxed_in": "r²SCAN", "starting_structure": "a calculated one from the Open Quantum Materials Database"}, "ground_state": {"method": "r²SCAN", "program": "dft", "energy_above_hull_meV_per_atom": 24, "magnetic_order": "none"}, "notes_on_the_results": {"notes": ["Every transition is moved up by 0.67 eV, which makes the least direct gap 1.30 eV, as in HSE06. The band gap in HSE06 is 1.14 eV, and without phonons nothing is absorbed between the two.", "The transition across r²SCAN's least direct gap, at the zone-boundary point k = (0, 0, 0.5), is forbidden or nearly so: its Kane energy 2|p|²/m is under 0.01 eV. The first transition at that point whose mean Kane energy is 1 eV or more lies 1.69 eV higher.", "Direct absorption that is under 1 per μm, but can still matter in a thick piece, begins at the least direct gap of 1.30 eV.", "Some polarisation reaches 1 per μm at 1.60 eV, and at 1.91 eV all of them do, a spread of 0.30 eV. The first polarisation lies along b and the last at 22° from c, 90° apart.", "Up to 8 eV, the mean ε₂, smoothed by 0.1 eV, has peaks of 10 at 3.4 eV and 8.0 at 6.5 eV.", "Light of 589 nm lies above the direct gap, so the index there is the real part of a complex one, which we haven't tested and which can change fast with the wavelength. The mean index rises by 0.3038 from 656 to 486 nm, for an Abbe number of 8.0, which doesn't count, since the crystal absorbs at or near those wavelengths.", "Sunlight (AM1.5G) offers 43.1 mA/cm² above the band gap of 1.14 eV, of which a film 500 nm thick on a mirror, with no reflection at its front, absorbs 22.9 by direct transitions. With only the radiative loss of a perfect absorber with that gap, a film's efficiency would be 17.4%. That is as uncertain as the absorption near the edge.", "The shift exceeds the gap that it corrects, so the strength of the absorption near the edge is uncertain."]}, "run_times": {"this_property": ["HSE06 single point with band energies (12 atoms, 80 k-points, bands at 5 k-points): 40 s on 16 vCPUs (AMD EPYC).", "r²SCAN single point with independent-particle optics (12 atoms, 144 k-points, 72-point k-mesh for the optics, 147 bands, k·p interpolation between the k-points): 82 s on 4 vCPUs (AMD EPYC).", "r²SCAN single point with independent-particle optics (12 atoms, 144 k-points, 1 k-point for the optics, 28 empty bands): 49 s on 4 vCPUs (AMD EPYC).", "Together these used 19 vCPU-minutes."]}}